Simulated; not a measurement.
{"formula": "K3NpCl7", "space_group": "Cm", "property": "relaxed structure and formation energy", "method": {"name": "r²SCAN+rVV10", "program": "dft", "known_error": "On compounds of Pa to Cm in our tests, with or without rVV10, it missed over 50 measured formation enthalpies by 0.07 to 0.08 eV per atom and 147 volumes by 2.2% on average."}, "notes": ["A learned potential took the relaxation's first steps, and DFT finished it. No distortion of lower symmetry was looked for, except any that an order of spins or orbitals brings, so the crystal may be unstable against one.", "The values with spin–orbit coupling rest on a further run, with no atom moved and the spins started along c. All the others leave it out. With Pa to Cm we haven't tested the coupling's effect on the formation energy against measurement, and it can differ much between functionals and between programs.", "The hull is built from a list of measured and predicted phases of these elements, in the same method. Most of those were relaxed by a learned potential and then loosely by DFT, which in a few left the potential's cell as it was.", "In our tests the cohesive energies of Th to Cm missed by up to 1 eV per atom.", "A label such as K1 counts that element's sites, in the structure's order.", "The formation energy is relative to bcc K, α-Np and Cl₂ molecules.", "Our list of phases has no other structure of this formula, so none was compared.", "A partly filled 5f shell has several states in r²SCAN, and a calculation can end in one that is up to 0.1 eV per atom above the lowest, with another gap and another ranking of the magnetic orders.", "The moments on neptunium are the spins alone, without the orbital moment, which opposes the spin and is usually as large or larger. The real moments on neptunium, and their order, may be quite different, or they may vanish.", "Neptunium has no stable isotope, so this crystal is radioactive.", "With spin–orbit coupling a gap in r²SCAN+rVV10 is usually too narrow, so it needn't be nearer the real one than the gap without.", "r²SCAN+rVV10 can choose the wrong magnetic order, or give one to a crystal that really has none."], "caution": "Some of these results are doubtful; see the notes after them.", "structure": {"cell": {"a": 10.392, "b": 9.675, "c": 8.201, "beta": 123.45}, "sites": [["K", "2a", 0, 0, 0], ["K", "4b", 0.0074, 0.2679, 0.5136], ["Np", "2a", 0.4509, 0, 0.974], ["Cl", "2a", 0.1249, 0, 0.7374], ["Cl", "2a", 0.3506, 0, 0.2165], ["Cl", "2a", 0.6465, 0, 0.8586], ["Cl", "4b", 0.1366, 0.3112, 0.2346], ["Cl", "4b", 0.3608, 0.2291, 0.7534]], "relaxed_in": "r²SCAN+rVV10", "before_relaxation": {"source": "a calculated one from the Alexandria database", "space_group": "Cm", "cell": {"a": 10.658, "b": 9.975, "c": 8.402, "beta": 124.17}, "sites": [["K", "2a", 0, 0, 0], ["K", "4b", 0.0075, 0.2686, 0.5311], ["Np", "2a", 0.4536, 0, 0.9911], ["Cl", "2a", 0.1287, 0, 0.7482], ["Cl", "2a", 0.3522, 0, 0.2258], ["Cl", "2a", 0.646, 0, 0.8805], ["Cl", "4b", 0.1338, 0.3159, 0.2486], ["Cl", "4b", 0.3625, 0.2232, 0.7711]]}}, "values": {"formation_energy_eV_per_atom": -2.269, "energy_above_hull_meV_per_atom": 34, "cohesive_energy_eV_per_atom": 3.8, "band_gap_eV": 1.66, "gap_is_direct": true, "least_direct_gap_eV": 1.66, "density_g_per_cm3": 2.91, "volume_Å3_per_atom": 31.27, "magnetic_order": "ferromagnetic", "kind_of_order_is_decided_in_this_method": false, "net_moment_μB_per_formula_unit": 3.0, "formation_energy_with_spin_orbit_eV_per_atom": -2.267, "band_gap_with_spin_orbit_eV": 1.55, "dimensions_of_bonding": 3, "is_polar": true, "nearest_neighbours_Å": {"Np–Cl": 2.66, "K–Cl": 3.02}, "neighbours": {"K1": "7 Cl at 3.05 to 3.43 Å", "K2": "7 Cl at 3.02 to 3.31 Å", "Np": "7 Cl at 2.66 to 2.83 Å", "Cl1, Cl2, Cl3 and Cl5": "1 Np at 2.67 to 2.83 Å and 3 K at 3.02 to 3.26 Å", "Cl4": "1 Np at 2.66 Å and 3 K (1 at 3.26, 1 at 3.31 and 1 at 3.43 Å)"}, "lowest_mixture_of_other_formulas": [{"formula": "K2NpCl6", "space_group": "P2_1/c", "share_of_atoms": 0.818, "formation_energy_eV_per_atom": -2.307, "structure_is_from": "Alexandria"}, {"formula": "KCl", "space_group": "Fm-3m", "share_of_atoms": 0.182, "formation_energy_eV_per_atom": -2.288, "structure_is_from": "the Materials Project"}], "energy_above_that_mixture_meV_per_atom": 34}, "notes_on_the_results": {"notes": ["The magnetic order is undecided, since the lowest states are too close to rank with confidence. The spins lie 7.1 Å or more apart and hardly couple, so they would be paramagnetic at all but the lowest temperatures.", "The band gap is direct, at the zone-boundary point k = (0, 0, 0.5). Both edges of the gap belong to the majority spin. The conduction bands are as low at the zone-boundary point k = (1, 0, −0.5), to within 0.01 eV. r²SCAN puts the filled 5f levels of neptunium too high and the empty ones too low, so the real gap may be much wider than r²SCAN's, as it was by 1.5 to 2 eV in our tests of three dioxides. Here k is in the reciprocal axes of the conventional cell."]}, "run_times": {"relaxation_and_ground_state": ["The learned potential PET-OMat, first guess at the structure, which DFT may not use (11 atoms): 12 s on 4 vCPUs (AMD EPYC).", "r²SCAN+rVV10 single point, 3 runs (11 atoms, 32 k-points): from 50 s (light settings) to 4.0 min (spin-polarised) on 4 vCPUs (Intel Xeon), summing to 6.6 min.", "r²SCAN+rVV10 single point, 10 runs (spin-polarised): from 26 s (22 atoms, 16 k-points, light settings) to 2.4 min (22 atoms, 64 k-points) on 16 vCPUs (Intel Xeon), summing to 9.5 min.", "r²SCAN+rVV10 relaxation (11 atoms, 32 k-points, spin-polarised, 8 steps): 3.7 min on 16 vCPUs (Intel Xeon).", "r²SCAN+rVV10 single point with band energies, 4 runs (11 atoms, spin-polarised): from 53 s (16 k-points, bands at 17 k-points) to 2.5 min (128 k-points, bands at 76 k-points) on 16 vCPUs (Intel Xeon), summing to 7.4 min.", "r²SCAN+rVV10+SOC single point with band energies, 2 runs (11 atoms, 16 k-points): 2.5 min (bands at 17 k-points) and 11 min (with a search for the band edges over many further k-points) on 16 vCPUs (Intel Xeon).", "Together these used 9.6 vCPU-hours."]}}